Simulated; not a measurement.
{"series": "Wet etching by water, with 3 further water molecules: M(OH) with three M′H₃ groups, one of which leaves", "what_changes": "the elements M and M′", "about": "These values are gathered from the members' own records, and the series may have further members that aren't given here. A pair of members is compared in the methods that have both. The methods disagree on it if two put it in opposite orders, each by more than any stated margin, and it's otherwise too close to tell if one is within that margin. Signs are counted likewise. A percentage is null where the mean size is within the margin. Agreement between methods doesn't show that they're right.", "quantities": [{"quantity": "the free-energy barrier at 25 °C, in kJ/mol, as the largest rise from the separate reactants, their complex or an intermediate", "methods_and_checks": ["Each cluster is a free molecule, whose name gives the bond that breaks after a dash, or as atoms 1 and 2 of its SMILES, and one step's rate isn't a film's etch rate. The functionals' values are def2-TZVPD single points by PySCF 2.15.1, in SMD water unless another continuum is named, on B3LYP-D4's structures, which a learned potential proposed, and with B3LYP-D4's vibrations. Any CCSD(T) is Psi4 1.11's DLPNO, with MP2's correction to the basis limit and ωB97M-V's solvation. The separate reactants are the cluster alone, and the etchant with its waters, each at 1 mol/L but for water, which is pure. Every method's barrier is along the path whose top is the lowest found by ωB97M-V, though it may start from a minimum beside that path, and every method's highest free energy is on that same path, which needn't be the lowest by the other methods. These calculations missed their check against measurements. ωB97M-V's barriers are 13 kJ/mol (17%) off on average for molecules in water, and order 49 of 53 clearly different pairs rightly, but its differences are about as far off as the measured ones are large. Against films' etch rates it's 27 kJ/mol (30%) off for Si, Ge and their compounds, and 44 (54%) too low for metals' oxides. It orders only 24 of 35 clear pairs of films rightly, and wrongly makes nitride faster than silica in dilute HF, and Ge slower than Si in H₂O₂."], "members": [{"member": "Si(SiH₃)₂(OH)–SiH₃", "note": "Associative.", "ωB97M-V": 105.1, "PBE0-D3(BJ)": 104.5, "r²SCAN-D4": 101.2, "LC-ωPBE-D3(BJ)": 119.3, "CCSD(T)": 119.2, "ωB97M-V in C-PCM": 115.5}, {"member": "Si(GeH₃)₂(OH)–GeH₃", "note": "Associative. Its record lists a doubt.", "ωB97M-V": 94.1, "PBE0-D3(BJ)": 89.6, "r²SCAN-D4": 81.5, "LC-ωPBE-D3(BJ)": 100.5, "ωB97M-V in C-PCM": 96.0}, {"member": "Ge(SiH₃)₂(OH)–SiH₃", "note": "Direct.", "ωB97M-V": 164.1, "PBE0-D3(BJ)": 159.8, "r²SCAN-D4": 158.4, "LC-ωPBE-D3(BJ)": 174.6, "ωB97M-V in C-PCM": 170.7}, {"member": "Ge(GeH₃)₂(OH)–GeH₃", "note": "Direct. Its record lists a doubt.", "ωB97M-V": 142.4, "PBE0-D3(BJ)": 145.5, "r²SCAN-D4": 141.9, "LC-ωPBE-D3(BJ)": 160.1, "ωB97M-V in C-PCM": 156.5}], "agreement": {"margin": 4.0, "all methods": {"on_each_member's_sign": {"agree": 4, "disagree": 0}, "on_each_pair's_order": {"agree": 6, "disagree": 0}}, "PBE0-D3(BJ) against ωB97M-V": {"on_each_member's_sign": {"agree": 4, "disagree": 0}, "on_each_pair's_order": {"agree": 6, "disagree": 0}, "mean_difference": -1.57, "mean_absolute_difference_as_percent_of_the_mean_size": 2.5, "mean_absolute_difference_in_changes_between_members_as_percent_of_their_mean_size": 10.7}, "r²SCAN-D4 against ωB97M-V": {"on_each_member's_sign": {"agree": 4, "disagree": 0}, "on_each_pair's_order": {"agree": 6, "disagree": 0}, "mean_difference": -5.67, "mean_absolute_difference_as_percent_of_the_mean_size": 4.5, "mean_absolute_difference_in_changes_between_members_as_percent_of_their_mean_size": 15.4}, "LC-ωPBE-D3(BJ) against ωB97M-V": {"on_each_member's_sign": {"agree": 4, "disagree": 0}, "on_each_pair's_order": {"agree": 6, "disagree": 0}, "mean_difference": 12.2, "mean_absolute_difference_as_percent_of_the_mean_size": 9.6, "mean_absolute_difference_in_changes_between_members_as_percent_of_their_mean_size": 15.2}, "ωB97M-V in C-PCM against ωB97M-V": {"on_each_member's_sign": {"agree": 4, "disagree": 0}, "on_each_pair's_order": {"agree": 6, "disagree": 0}, "mean_difference": 8.25, "mean_absolute_difference_as_percent_of_the_mean_size": 6.5, "mean_absolute_difference_in_changes_between_members_as_percent_of_their_mean_size": 16.3}}}, {"quantity": "the path's highest free energy above the separate reactants at 25 °C, in kJ/mol", "methods_and_checks": ["Each cluster is a free molecule, whose name gives the bond that breaks after a dash, or as atoms 1 and 2 of its SMILES, and one step's rate isn't a film's etch rate. The functionals' values are def2-TZVPD single points by PySCF 2.15.1, in SMD water unless another continuum is named, on B3LYP-D4's structures, which a learned potential proposed, and with B3LYP-D4's vibrations. Any CCSD(T) is Psi4 1.11's DLPNO, with MP2's correction to the basis limit and ωB97M-V's solvation. The separate reactants are the cluster alone, and the etchant with its waters, each at 1 mol/L but for water, which is pure. Every method's barrier is along the path whose top is the lowest found by ωB97M-V, though it may start from a minimum beside that path, and every method's highest free energy is on that same path, which needn't be the lowest by the other methods. These calculations missed their check against measurements. ωB97M-V's barriers are 13 kJ/mol (17%) off on average for molecules in water, and order 49 of 53 clearly different pairs rightly, but its differences are about as far off as the measured ones are large. Against films' etch rates it's 27 kJ/mol (30%) off for Si, Ge and their compounds, and 44 (54%) too low for metals' oxides. It orders only 24 of 35 clear pairs of films rightly, and wrongly makes nitride faster than silica in dilute HF, and Ge slower than Si in H₂O₂."], "members": [{"member": "Si(SiH₃)₂(OH)–SiH₃", "ωB97M-V": 105.1, "PBE0-D3(BJ)": 104.5, "r²SCAN-D4": 101.2, "LC-ωPBE-D3(BJ)": 119.3, "CCSD(T)": 119.2, "ωB97M-V in C-PCM": 115.5}, {"member": "Si(GeH₃)₂(OH)–GeH₃", "ωB97M-V": 94.1, "PBE0-D3(BJ)": 89.6, "r²SCAN-D4": 81.5, "LC-ωPBE-D3(BJ)": 100.5, "ωB97M-V in C-PCM": 96.0}, {"member": "Ge(SiH₃)₂(OH)–SiH₃", "ωB97M-V": 164.1, "PBE0-D3(BJ)": 159.8, "r²SCAN-D4": 158.4, "LC-ωPBE-D3(BJ)": 174.6, "ωB97M-V in C-PCM": 170.7}, {"member": "Ge(GeH₃)₂(OH)–GeH₃", "ωB97M-V": 142.4, "PBE0-D3(BJ)": 145.5, "r²SCAN-D4": 141.9, "LC-ωPBE-D3(BJ)": 160.1, "ωB97M-V in C-PCM": 156.5}], "agreement": {"margin": 4.0, "all methods": {"on_each_member's_sign": {"agree": 4, "disagree": 0}, "on_each_pair's_order": {"agree": 6, "disagree": 0}}, "PBE0-D3(BJ) against ωB97M-V": {"on_each_member's_sign": {"agree": 4, "disagree": 0}, "on_each_pair's_order": {"agree": 6, "disagree": 0}, "mean_difference": -1.57, "mean_absolute_difference_as_percent_of_the_mean_size": 2.5, "mean_absolute_difference_in_changes_between_members_as_percent_of_their_mean_size": 10.7}, "r²SCAN-D4 against ωB97M-V": {"on_each_member's_sign": {"agree": 4, "disagree": 0}, "on_each_pair's_order": {"agree": 6, "disagree": 0}, "mean_difference": -5.67, "mean_absolute_difference_as_percent_of_the_mean_size": 4.5, "mean_absolute_difference_in_changes_between_members_as_percent_of_their_mean_size": 15.4}, "LC-ωPBE-D3(BJ) against ωB97M-V": {"on_each_member's_sign": {"agree": 4, "disagree": 0}, "on_each_pair's_order": {"agree": 6, "disagree": 0}, "mean_difference": 12.2, "mean_absolute_difference_as_percent_of_the_mean_size": 9.6, "mean_absolute_difference_in_changes_between_members_as_percent_of_their_mean_size": 15.2}, "ωB97M-V in C-PCM against ωB97M-V": {"on_each_member's_sign": {"agree": 4, "disagree": 0}, "on_each_pair's_order": {"agree": 6, "disagree": 0}, "mean_difference": 8.25, "mean_absolute_difference_as_percent_of_the_mean_size": 6.5, "mean_absolute_difference_in_changes_between_members_as_percent_of_their_mean_size": 16.3}}}, {"quantity": "the free energy of the whole reaction with the neutral reagent, between separate molecules with no explicit water at 25 °C, in kJ/mol", "methods_and_checks": ["Each cluster is a free molecule, whose name gives the bond that breaks after a dash, or as atoms 1 and 2 of its SMILES, and one step's rate isn't a film's etch rate. The functionals' values are def2-TZVPD single points by PySCF 2.15.1, in SMD water unless another continuum is named, on B3LYP-D4's structures, which a learned potential proposed, and with B3LYP-D4's vibrations. Any CCSD(T) is Psi4 1.11's DLPNO, with MP2's correction to the basis limit and ωB97M-V's solvation. The separate reactants are the cluster alone, and the etchant with its waters, each at 1 mol/L but for water, which is pure.", "Against eight measured equilibria, ωB97M-V's net reactions are 28 kJ/mol (109%) too favourable for the four in which HF replaces a borate's OH, and 6 (47%) off on average for the rest."], "members": [{"member": "Si(SiH₃)₂(OH)–SiH₃", "ωB97M-V": -99.7, "PBE0-D3(BJ)": -76.8, "r²SCAN-D4": -91.1, "LC-ωPBE-D3(BJ)": -84.8, "CCSD(T)": -93.1, "ωB97M-V in C-PCM": -104.0}, {"member": "Si(GeH₃)₂(OH)–GeH₃", "ωB97M-V": -86.4, "PBE0-D3(BJ)": -68.1, "r²SCAN-D4": -81.2, "LC-ωPBE-D3(BJ)": -76.7, "CCSD(T)": -80.2, "ωB97M-V in C-PCM": -90.4}, {"member": "Ge(SiH₃)₂(OH)–SiH₃", "ωB97M-V": -26.0, "PBE0-D3(BJ)": -9.1, "r²SCAN-D4": -21.6, "LC-ωPBE-D3(BJ)": -15.9, "CCSD(T)": -18.8, "ωB97M-V in C-PCM": -27.4}, {"member": "Ge(GeH₃)₂(OH)–GeH₃", "ωB97M-V": -13.0, "PBE0-D3(BJ)": 0.5, "r²SCAN-D4": -11.3, "LC-ωPBE-D3(BJ)": -7.6, "CCSD(T)": -5.7, "ωB97M-V in C-PCM": -12.5}], "agreement": {"margin": 4.0, "all methods": {"on_each_member's_sign": {"agree": 3, "disagree": 0, "too_close_to_tell": 1}, "on_each_pair's_order": {"agree": 6, "disagree": 0}}, "PBE0-D3(BJ) against ωB97M-V": {"on_each_member's_sign": {"agree": 3, "disagree": 0, "too_close_to_tell": 1}, "on_each_pair's_order": {"agree": 6, "disagree": 0}, "mean_difference": 17.9, "mean_absolute_difference_as_percent_of_the_mean_size": 31.8, "mean_absolute_difference_in_changes_between_members_as_percent_of_their_mean_size": 9.2}, "r²SCAN-D4 against ωB97M-V": {"on_each_member's_sign": {"agree": 4, "disagree": 0}, "on_each_pair's_order": {"agree": 6, "disagree": 0}, "mean_difference": 4.98, "mean_absolute_difference_as_percent_of_the_mean_size": 8.8, "mean_absolute_difference_in_changes_between_members_as_percent_of_their_mean_size": 6.7}, "LC-ωPBE-D3(BJ) against ωB97M-V": {"on_each_member's_sign": {"agree": 4, "disagree": 0}, "on_each_pair's_order": {"agree": 6, "disagree": 0}, "mean_difference": 10.0, "mean_absolute_difference_as_percent_of_the_mean_size": 17.8, "mean_absolute_difference_in_changes_between_members_as_percent_of_their_mean_size": 9.0}, "CCSD(T) against ωB97M-V": {"on_each_member's_sign": {"agree": 4, "disagree": 0}, "on_each_pair's_order": {"agree": 6, "disagree": 0}, "mean_difference": 6.83, "mean_absolute_difference_as_percent_of_the_mean_size": 12.1, "mean_absolute_difference_in_changes_between_members_as_percent_of_their_mean_size": 1.2}, "ωB97M-V in C-PCM against ωB97M-V": {"on_each_member's_sign": {"agree": 4, "disagree": 0}, "on_each_pair's_order": {"agree": 6, "disagree": 0}, "mean_difference": -2.3, "mean_absolute_difference_as_percent_of_the_mean_size": 4.5, "mean_absolute_difference_in_changes_between_members_as_percent_of_their_mean_size": 5.3}}}]}